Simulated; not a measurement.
{"material": "amorphous SiO₂/largely crystalline HfO₂ with an oxide layer of 50% Dy and 50% Ti", "family": "dipole layers between amorphous silica and largely crystalline hafnia", "design": {"dopant": "Dy", "codopant": "Ti", "share": 50}, "added_cations_1e14_per_cm2": {"Dy": 3.63, "Ti": 3.63}, "method": "Learned potentials made this structure. NEP89 quenched the two films, and PET-MAD relaxed them, and then, with every mass set to 25 u, melted the middle of the stack at 5000 K, held it at 3200 K for 4.5 ps, cooled it to 1400 K in 9 ps and then to 100 K, and relaxed it. r²SCAN in our DFT code at 500 eV (PAW, Γ point, dipole correction) then relaxed it for up to 12 steps, towards 0.12 eV/Å. Atoms tagged 0 stayed where the potentials put them, and those tagged 2 moved as one body. The undoped stacks' and crystalline oxides' values were calculated beforehand in our DFT code, with the same PAW files. A threshold shift is the vacuum step of a blank, which is the same stack with a layer of HfO₂, less this stack's. The learned potential is poor for open 4f shells, so it melted Y in place of Dy, and only the DFT relaxation tells the two apart. There Dy is trivalent, with its 4f electrons held in the core, so their levels are left out of the gap.", "check_against_measurements": "This method missed its check: for six elements, differences between mean shifts were 0.32 V off, where 0.25 was allowed and predicting no change gives 0.44. That supports a large change's direction, and not its size. The other quantities are unchecked. Measured with Dy alone, in other stacks: about −0.25 V from a 1 nm cap, of which an unknown share reached the interface (Van Elshocht et al., Journal of Vacuum Science and Technology B 27, 209, 2009). Measured with Ti alone, in other stacks: about +0.25 V for 1 nm of its oxide (Maeng et al., Applied Physics Letters 96, 082905, 2010).", "limits": "There is no silicon channel, gate metal or fixed charge, and the layer was put at the interface by hand. The potentials have no explicit long-range electrostatics. PET-MAD's energies favour large dipoles more than r²SCAN's do, so it probably exaggerates differences between layers. The slab's free faces can set its gap. The melt's height is fixed by an assumed volume for each oxide, which the added thickness mostly repeats.", "note": "This is one small glass. Its step scatters from glass to glass by 0.6 to 1.2 V, depending on the layer, so only the mean of many is a prediction. A state's shares are as our DFT code divides it among the atoms, and another division would give other shares.", "caution": "Some of these results are doubtful; see the notes after them.", "zero_of_the_shifts": "The blank only adds HfO₂ to HfO₂, which should shift nothing, yet its vacuum step lies 0.26 ± 0.05 V from that of the stack with no layer, for an unknown cause. So the zero of these shifts is unsure by about that much, and those from the blank were mostly more negative than the measured ones. This layer's mean shift is negative from the blank and positive from the stack with no layer, so the calculation doesn't show which way it moves a threshold.", "threshold_shift_of_all_cells_V": {"mean": -0.219, "standard_error": 0.068, "cells": 127, "mean_from_the_stack_with_no_layer": 0.053}, "r2SCAN": {"vacuum_step_hafnia_less_silica_eV": -1.603, "slab_gap_eV": 3.609, "highest_filled_state_shares": {"O": 0.94, "Si": 0.0, "Hf": 0.0, "Ti": 0.05, "Dy": 0.01}, "lowest_empty_state_shares": {"O": 0.22, "Si": 0.01, "Hf": 0.02, "Ti": 0.75, "Dy": 0.01}, "threshold_shift_V": 0.313, "largest_force_left_eV_per_angstrom": 0.119, "dopants": {"Dy": {"effective_coordination_number": 4.94, "oxygen_bond_angstrom": 2.248, "share_of_its_oxygens_on_Si": 0.31, "share_of_its_oxygens_on_Hf": 0.38}, "Ti": {"effective_coordination_number": 3.93, "oxygen_bond_angstrom": 1.853, "share_of_its_oxygens_on_Si": 0.21, "share_of_its_oxygens_on_Hf": 0.36}}, "Si_O_Si_bridges": 45, "oxygens_on_one_Si": 6, "O_O_bonds": 0}, "structure_from_the_learned_potentials": {"cell_angstrom": [10.5, 10.5, 29.0], "elements": "O O O Si O Si Si Si Si O O O Si O O Si O O Si O Si O O Si O Si O Si O Si O O O O O Si O O Si O Si O O O O O O Si O O O O O O O Si O Si Si Si Si O Si O O O O O Si O O O O Hf O Hf Hf O O O O O O O O O Hf Hf O O O Hf O Hf O O O O Hf O Hf O O O Hf O Hf Hf O O O O Hf Hf Hf O Hf Hf O Hf O O O Hf Hf Hf O O O Hf O Hf O O O O O O O O Hf O O O O O Ti Dy Dy Ti Dy O O O Ti O Ti O O O O O O Dy O O", "tags": "1010011110010111110000110000100011111101010100100001000111101011010101002212212212222111212111222221221121112122122111121111221212211121211112221111111111111111111111", "positions_angstrom": [[3.193, 5.693, 9.716], [8.64, 5.703, 7.592], [1.529, 9.85, 9.523], [5.654, 4.928, 6.783], [6.681, 10.021, 8.892], [5.903, 0.909, 9.18], [1.449, 2.662, 10.994], [10.37, 3.801, 13.208], [1.827, 4.961, 9.265], [6.353, 4.644, 8.229], [8.553, 8.902, 7.474], [0.148, 10.013, 11.988], [1.719, 0.686, 8.573], [7.901, 1.215, 12.632], [9.179, 4.725, 12.523], [0.079, 8.393, 12.452], [4.447, 0.657, 9.948], [0.081, 7.948, 10.847], [2.967, 1.622, 6.004], [2.766, 3.223, 5.693], [8.082, 9.222, 8.972], [2.188, 3.916, 8.062], [7.758, 7.845, 9.73], [0.161, 9.533, 10.384], [8.873, 7.211, 5.445], [7.969, 4.474, 8.439], [9.904, 9.843, 5.433], [2.728, 4.519, 6.647], [0.34, 2.605, 12.158], [0.227, 0.651, 5.974], [0.451, 7.987, 6.815], [4.494, 1.259, 5.511], [6.882, 3.577, 12.029], [9.297, 10.02, 9.683], [8.424, 4.422, 9.975], [3.581, 7.229, 9.414], [1.245, 1.8, 9.659], [6.082, 8.459, 11.718], [8.563, 2.838, 6.051], [2.895, 2.21, 11.573], [8.208, 5.837, 6.022], [6.798, 1.767, 10.203], [2.876, 1.287, 7.598], [5.266, 1.507, 12.309], [8.455, 3.114, 7.665], [5.592, 3.574, 5.917], [9.982, 2.841, 14.49], [9.53, 8.482, 6.261], [0.432, 0.506, 7.59], [6.58, 5.996, 5.974], [1.726, 0.815, 5.312], [1.129, 4.643, 13.829], [4.114, 5.325, 6.908], [0.811, 6.047, 8.601], [7.326, 1.817, 5.636], [6.457, 7.384, 10.57], [3.284, 10.212, 12.243], [3.98, 1.002, 11.496], [3.04, 8.594, 12.261], [1.43, 6.865, 7.349], [6.771, 1.968, 11.838], [1.761, 5.754, 6.198], [7.878, 4.716, 11.491], [1.297, 4.215, 10.559], [8.563, 4.352, 5.366], [3.999, 8.019, 13.444], [5.712, 1.647, 7.75], [5.211, 7.286, 9.471], [5.797, 2.002, 6.179], [9.398, 7.927, 13.394], [2.737, 7.598, 7.979], [9.898, 2.016, 5.67], [8.212, 3.077, 21.875], [9.686, 10.076, 23.259], [8.182, 8.158, 16.239], [9.688, 3.076, 23.259], [1.849, 8.326, 22.156], [6.833, 8.246, 20.005], [0.482, 4.824, 23.627], [2.962, 6.576, 21.871], [3.774, 3.188, 18.151], [5.683, 6.578, 21.678], [8.541, 1.327, 23.688], [3.29, 4.826, 23.686], [8.21, 6.579, 21.875], [4.222, 4.902, 19.891], [5.313, 3.125, 19.574], [2.949, 8.339, 18.285], [0.481, 8.327, 23.63], [3.995, 6.564, 17.997], [5.682, 10.076, 21.678], [5.555, 10.114, 19.534], [4.342, 8.399, 19.76], [0.232, 6.76, 19.617], [0.435, 3.075, 21.671], [5.73, 1.326, 23.634], [2.964, 3.076, 21.871], [8.541, 8.328, 23.688], [4.436, 3.075, 23.261], [4.322, 1.274, 19.666], [7.099, 1.327, 22.163], [3.288, 1.327, 23.685], [4.552, 5.734, 15.272], [9.134, 3.456, 18.505], [7.101, 4.827, 22.161], [7.11, 10.106, 18.215], [5.398, 6.583, 19.587], [0.258, 10.004, 19.516], [0.433, 10.075, 21.672], [6.82, 4.896, 19.924], [0.433, 6.577, 21.673], [8.542, 4.829, 23.687], [8.131, 8.28, 18.331], [7.097, 8.328, 22.165], [1.851, 4.825, 22.156], [6.783, 1.418, 20.029], [2.764, 4.972, 18.278], [2.908, 1.299, 18.138], [1.253, 4.77, 19.821], [4.433, 10.076, 23.262], [1.655, 10.034, 17.989], [1.236, 2.634, 17.802], [9.856, 9.297, 17.728], [7.805, 4.873, 17.958], [1.85, 1.327, 22.155], [9.686, 6.577, 23.259], [9.558, 1.13, 19.422], [5.73, 4.826, 23.632], [1.597, 1.277, 19.989], [4.434, 6.575, 23.262], [5.685, 3.075, 21.677], [7.957, 1.563, 18.177], [9.12, 6.315, 18.55], [0.165, 7.286, 15.595], [3.288, 8.326, 23.684], [1.634, 8.382, 20.025], [0.481, 1.327, 23.627], [6.582, 3.136, 17.957], [2.184, 4.812, 16.371], [2.976, 1.367, 16.071], [0.255, 2.844, 19.514], [2.961, 10.077, 21.872], [8.21, 10.077, 21.875], [5.729, 8.326, 23.637], [5.301, 8.211, 15.818], [3.131, 8.065, 10.747], [5.9, 8.407, 13.566], [4.129, 10.016, 15.51], [8.982, 0.838, 14.405], [5.947, 6.586, 15.859], [1.469, 2.957, 15.607], [1.622, 8.056, 12.982], [9.521, 8.406, 19.954], [8.34, 1.344, 16.337], [8.795, 7.018, 15.092], [4.238, 10.068, 17.783], [0.606, 8.991, 16.303], [6.971, 7.02, 14.214], [2.511, 8.471, 16.123], [7.995, 5.486, 16.02], [6.945, 6.037, 11.342], [0.294, 10.206, 15.118], [5.968, 10.023, 14.175], [2.364, 6.429, 14.909], [6.581, 6.639, 17.882], [1.508, 6.798, 18.12]]}, "structure_after_r2SCAN": {"cell_angstrom": [10.5, 10.5, 29.0], "elements": "O O O Si O Si Si Si Si O O O Si O O Si O O Si O Si O O Si O Si O Si O Si O O O O O Si O O Si O Si O O O O O O Si O O O O O O O Si O Si Si Si Si O Si O O O O O Si O O O O Hf O Hf Hf O O O O O O O O O Hf Hf O O O Hf O Hf O O O O Hf O Hf O O O Hf O Hf Hf O O O O Hf Hf Hf O Hf Hf O Hf O O O Hf Hf Hf O O O Hf O Hf O O O O O O O O Hf O O O O O Ti Dy Dy Ti Dy O O O Ti O Ti O O O O O O Dy O O", "tags": "1010011110010111110000110000100011111101010100100001000111101011010101002212212212222111212111222221221121112122122111121111221212211121211112221111111111111111111111", "positions_angstrom": [[3.189, 5.701, 9.724], [8.64, 5.703, 7.592], [1.554, 9.854, 9.509], [5.654, 4.928, 6.783], [6.681, 10.021, 8.892], [5.894, 0.907, 9.171], [1.421, 2.656, 10.964], [10.381, 3.816, 13.124], [1.83, 4.964, 9.261], [6.353, 4.644, 8.229], [8.553, 8.902, 7.474], [0.164, 10.008, 11.939], [1.719, 0.686, 8.573], [7.892, 1.165, 12.519], [9.179, 4.765, 12.504], [0.12, 8.374, 12.352], [4.436, 0.655, 9.94], [0.11, 7.956, 10.748], [2.967, 1.622, 6.004], [2.766, 3.223, 5.693], [8.082, 9.222, 8.972], [2.188, 3.916, 8.062], [7.786, 7.826, 9.702], [0.166, 9.547, 10.33], [8.873, 7.211, 5.445], [7.969, 4.474, 8.439], [9.904, 9.843, 5.433], [2.728, 4.519, 6.647], [0.256, 2.582, 12.073], [0.227, 0.651, 5.974], [0.451, 7.987, 6.815], [4.494, 1.259, 5.511], [6.911, 3.574, 12.048], [9.292, 10.043, 9.664], [8.442, 4.398, 9.969], [3.608, 7.216, 9.365], [1.22, 1.803, 9.634], [6.053, 8.438, 11.599], [8.563, 2.838, 6.051], [2.85, 2.19, 11.574], [8.208, 5.837, 6.022], [6.76, 1.814, 10.17], [2.876, 1.287, 7.598], [5.245, 1.558, 12.287], [8.455, 3.114, 7.665], [5.592, 3.574, 5.917], [10.051, 2.855, 14.42], [9.53, 8.482, 6.261], [0.432, 0.506, 7.59], [6.58, 5.996, 5.974], [1.726, 0.815, 5.312], [1.195, 4.627, 13.634], [4.114, 5.325, 6.908], [0.811, 6.047, 8.601], [7.326, 1.817, 5.636], [6.456, 7.353, 10.481], [3.303, 10.218, 12.24], [3.974, 1.017, 11.479], [3.08, 8.599, 12.18], [1.43, 6.865, 7.349], [6.757, 1.978, 11.802], [1.761, 5.754, 6.198], [7.875, 4.717, 11.468], [1.308, 4.214, 10.558], [8.563, 4.352, 5.366], [4.032, 7.99, 13.342], [5.712, 1.647, 7.75], [5.236, 7.238, 9.366], [5.797, 2.002, 6.179], [9.407, 7.899, 13.236], [2.737, 7.598, 7.979], [9.898, 2.016, 5.67], [8.248, 2.981, 21.598], [9.722, 9.98, 22.982], [8.241, 8.033, 15.999], [9.724, 2.98, 22.982], [1.885, 8.23, 21.879], [6.88, 8.129, 19.735], [0.518, 4.728, 23.35], [2.998, 6.48, 21.594], [3.834, 3.088, 17.896], [5.719, 6.482, 21.4], [8.577, 1.232, 23.411], [3.326, 4.73, 23.408], [8.246, 6.484, 21.598], [4.273, 4.804, 19.632], [5.374, 3.023, 19.295], [3.008, 8.239, 18.043], [0.517, 8.231, 23.353], [4.055, 6.475, 17.743], [5.718, 9.981, 21.401], [5.611, 10.009, 19.258], [4.397, 8.301, 19.512], [0.278, 6.663, 19.344], [0.471, 2.98, 21.394], [5.766, 1.23, 23.357], [3.0, 2.981, 21.594], [8.577, 8.233, 23.411], [4.472, 2.979, 22.984], [4.382, 1.169, 19.4], [7.135, 1.232, 21.886], [3.324, 1.231, 23.408], [4.638, 5.613, 14.986], [9.192, 3.348, 18.232], [7.137, 4.732, 21.884], [7.187, 9.992, 17.974], [5.455, 6.484, 19.316], [0.312, 9.899, 19.243], [0.469, 9.979, 21.395], [6.869, 4.789, 19.656], [0.469, 6.481, 21.396], [8.578, 4.733, 23.41], [8.188, 8.166, 18.076], [7.133, 8.232, 21.888], [1.887, 4.729, 21.879], [6.838, 1.329, 19.75], [2.828, 4.885, 18.042], [2.969, 1.198, 17.886], [1.3, 4.671, 19.559], [4.469, 9.98, 22.985], [1.717, 9.941, 17.722], [1.306, 2.555, 17.531], [9.944, 9.135, 17.475], [7.864, 4.762, 17.695], [1.886, 1.231, 21.878], [9.722, 6.481, 22.982], [9.626, 1.023, 19.117], [5.766, 4.73, 23.355], [1.65, 1.185, 19.715], [4.47, 6.479, 22.985], [5.721, 2.98, 21.4], [8.014, 1.465, 17.904], [9.169, 6.199, 18.31], [0.238, 7.16, 15.351], [3.324, 8.23, 23.406], [1.684, 8.288, 19.754], [0.517, 1.232, 23.35], [6.638, 3.038, 17.673], [2.323, 4.736, 16.126], [3.054, 1.267, 15.829], [0.308, 2.743, 19.233], [2.997, 9.981, 21.595], [8.246, 9.982, 21.598], [5.765, 8.23, 23.36], [5.392, 8.079, 15.556], [3.2, 8.106, 10.669], [5.962, 8.339, 13.451], [4.164, 9.911, 15.264], [9.158, 0.821, 14.162], [6.036, 6.44, 15.586], [1.622, 2.9, 15.369], [1.661, 8.03, 12.86], [9.566, 8.31, 19.699], [8.402, 1.173, 16.079], [8.871, 6.9, 14.861], [4.301, 9.953, 17.528], [0.688, 8.859, 16.057], [7.055, 6.898, 13.974], [2.587, 8.347, 15.894], [8.059, 5.36, 15.768], [6.91, 6.0, 11.257], [0.397, 10.084, 14.877], [6.001, 9.97, 14.005], [2.475, 6.347, 14.667], [6.639, 6.52, 17.614], [1.565, 6.695, 17.859]]}, "notes_on_the_results": {"known_limit": "Where our DFT code holds a lanthanide's 4f shell in the core, it uses pslibrary's PAW files with an added f projector. That projector was set by agreement with VASP, so a repeat in VASP isn't wholly independent. "}, "run_times": ["melt and quench of 2 cells with the learned potential PET-MAD, 64 runs (166 atoms): 2,446 to 5,198 s each on 4 vCPUs (AMD EPYC, Intel Xeon).", "r²SCAN relaxation in our DFT code, 127 runs (166 atoms): 114 to 1,018 s each on 16 vCPUs (AMD EPYC, Intel Xeon).", "HSE06 single point in our DFT code, 4 runs (166 atoms): 541 to 1,932 s each on 16 vCPUs (AMD EPYC, Intel Xeon)."]}